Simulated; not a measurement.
{"formula": "Li2OsBr6", "space_group": "P-31m", "property": "band gap", "method": {"name": "HSE06, without phonons or spin–orbit coupling", "program": "dft", "known_error": "In our one test on a magnet of a 4d or 5d metal HSE06's gap was about 2 eV wider than the measured one, and in 44 magnetic insulators of 3d metals it missed by 0.7 eV on average."}, "notes": ["Whether the gap is direct is judged in the zone of the magnetic cell, which is twice as large as the crystal's primitive cell and folds its bands.", "Spin–orbit coupling, which is left out, may change this gap.", "The remaining notes are on the crystal's structure and ground state.", "The magnetic orders were compared without spin–orbit coupling, which is strong on Os, and can change which is lowest.", "r²SCAN+rVV10 can choose the wrong magnetic order, or give one to a crystal that really has none."], "caution": "The crystal's structure or ground state is in some doubt; see the notes after the results.", "structure": {"cell": {"a": 6.517, "c": 6.153}, "sites": [["Li", "2c", "1/3", "2/3", 0], ["Os", "1a", 0, 0, 0], ["Br", "6k", 0.312, 0, 0.2359]], "relaxed_in": "r²SCAN+rVV10", "starting_structure": "a calculated one, made by putting other elements into a structure from the Materials Project or the Crystallography Open Database and relaxing it with the learned potential PET-OMat"}, "values": {"band_gap_eV": 1.39, "gap_type": "direct", "least_direct_gap_eV": 1.39, "band_gap_with_spin_orbit_eV": null}, "ground_state": {"method": "r²SCAN+rVV10", "program": "dft", "energy_above_hull_meV_per_atom": 3, "band_gap_eV": 0.36, "band_gap_with_spin_orbit_eV": 0.28, "magnetic_order": "antiferromagnetic"}, "notes_on_the_results": {"notes": ["HSE06 with spin–orbit coupling isn't set up here for magnets. The change that the coupling makes in r²SCAN+rVV10 would leave a gap of 1.31 eV, but what it does to this partly filled shell there needn't hold in HSE06.", "The remaining notes are on the crystal's structure and ground state.", "In its magnetic order, a distortion strains the crystal by up to 0.5% and shifts atoms by up to 0.01 Å, which is averaged out in the structure that is given.", "By the formula's charges, its Os has four 5d electrons, and in an octahedron spin–orbit coupling usually leaves such an ion with no moment (J = 0). So the real crystal may well have no moments on Os, and no order of them. In our tests K₂OsBr₆ and Ba₂YIrO₆ kept their moments even with the coupling, though both are really non-magnetic (Warzanowski et al., doi:10.1103/PhysRevB.108.125120, 2023; and Hammerath et al., arXiv:1707.06027, 2017)."]}, "run_times": {"this_property": ["HSE06 single point with band energies (18 atoms, 18 k-points, bands at 5 k-points, spin-polarised): 57 s on 16 vCPUs (AMD EPYC)."]}}